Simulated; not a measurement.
{"formula": "LiMgPtSn", "space_group": "F-43m", "property": "Bader charges", "method": {"name": "r²SCAN, with Bader's analysis of the density", "program": "our DFT code", "known_error": "In our tests on over 100 crystals, our DFT code's and VASP's mean charges of an element differed by 0.01 e in the median, and by about 0.3 e at most, in perchlorates, where our DFT code's match a calculation with all the electrons."}, "notes": ["A Bader charge is not an oxidation state: in a salt it's usually smaller, and in an alloy it also counts how the atoms share the space.", "Our own script averages the atoms' charges, and gives any maximum of the density on a bond between two like atoms of a non-metal or metalloid to those atoms.", "Electrons between the atoms, as in an electride, count as an atom's unless the density has a maximum there.", "The values leave out spin–orbit coupling."], "values": {"mean_charges_e": {"Li": 0.85, "Mg": 1.59, "Pt": -2.27, "Sn": -0.18}, "mean_basin_volumes_Å3": {"Li": 3.5, "Mg": 6.0, "Pt": 32.2, "Sn": 25.0}}, "structure": {"cell": {"a": 6.439}, "sites": [["Li", "4a", 0, 0, 0], ["Mg", "4c", 0.25, 0.25, 0.25], ["Pt", "4b", 0.5, 0.5, 0.5], ["Sn", "4d", 0.75, 0.75, 0.75]], "relaxed_in": "r²SCAN", "starting_structure": "a measured one from the Crystallography Open Database"}, "ground_state": {"method": "r²SCAN", "program": "our DFT code", "energy_above_hull_meV_per_atom": 0, "magnetic_order": "none"}, "run_times": {"this_property": ["Our DFT code, r²SCAN single point with Bader charges (4 atoms, 15×15×15 k-mesh): 10 s on 4 vCPUs (AMD EPYC)."]}}